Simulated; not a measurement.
{"formula": "AgVBr6", "space_group": "R-3", "property": "spin–orbit splittings at the band edges", "method": {"name": "r²SCAN with spin–orbit coupling", "program": "dft", "known_error": "In our tests on 11 semiconductors with no atom heavier than tellurium, r²SCAN's split-off energies were typically 5% under the measured ones (in Carrier and Wei, arXiv:cond-mat/0403409), while its gaps are usually too narrow, and its spin splittings have had only one test against measurement (Sakano et al., arXiv:1205.3005)."}, "notes": ["The bands, and so the gap, were made self-consistent with spin–orbit coupling, with no atom moved.", "The crystal has an inversion, which with time reversal keeps every level twofold, so no band's spins are split.", "Coordinates of k are in the reciprocal axes of the conventional cell.", "The remaining notes are on the crystal's structure and ground state.", "r²SCAN+rVV10 puts Cu's and Ag's filled d levels too high, so such a compound's gap is typically 1 to 2 eV too narrow, and can close."], "values": {"r²SCAN_gap_without_the_coupling_eV": 0.29, "r²SCAN_gap_with_the_coupling_eV": 0.25, "valence_top_at": "zone-boundary point k = (0, 0, 1.5)", "conduction_bottom_at": "zone-boundary point k = (0.5, 0, 0.5)", "valence_spin_splitting_meV": 0, "valence_spin_splitting_coefficient_α_eV_Å": 0, "conduction_spin_splitting_meV": 0, "conduction_spin_splitting_coefficient_α_eV_Å": 0}, "structure": {"cell": {"a": 6.396, "c": 17.61}, "sites": [["Ag", "3a", 0, 0, 0], ["V", "3b", 0, 0, 0.5], ["Br", "18f", 0.0225, 0.3238, 0.4212]], "relaxed_in": "r²SCAN+rVV10", "starting_structure": "a calculated one from the Alexandria database"}, "ground_state": {"method": "r²SCAN+rVV10", "program": "dft", "energy_above_hull_meV_per_atom": 40, "magnetic_order": "none"}, "notes_on_the_results": {"notes": ["Without the coupling, neither edge is a threefold level that lies clear of the other bands, so no split-off energy is given."]}, "run_times": {"this_property": ["r²SCAN single point, 2 runs (8 atoms): 5 s (4×4×4 k-mesh) and 11 s (6×6×6 k-mesh) on 4 vCPUs (Intel Xeon).", "r²SCAN single point with band energies (8 atoms, 5×5×5 k-mesh, bands at 112 k-points): 13 s on 16 vCPUs (Intel Xeon).", "r²SCAN single point with band energies, 2 runs (8 atoms, 5×5×5 k-mesh): 8 s (bands at 15 k-points) and 9 s (bands at 44 k-points) on 4 vCPUs (Intel Xeon).", "r²SCAN+SOC single point with band energies (8 atoms, 81 k-points, with a search for the band edges over many further k-points): 11 s on 16 vCPUs (Intel Xeon).", "Together these used 8.6 vCPU-minutes."]}}